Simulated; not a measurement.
{"formula": "Ba2YTiO6", "space_group": "Fm-3m", "property": "Bader charges", "method": {"name": "r²SCAN, with Bader's analysis of the density", "program": "our DFT code", "known_error": "In our tests on over 100 crystals, our DFT code's and VASP's mean charges of an element differed by 0.01 e in the median, and by about 0.3 e at most, in perchlorates, where our DFT code's match a calculation with all the electrons."}, "notes": ["A Bader charge is not an oxidation state: in a salt it's usually smaller, and in an alloy it also counts how the atoms share the space.", "Our own script averages the atoms' charges, and gives any maximum of the density on a bond between two like atoms of a non-metal or metalloid to those atoms.", "Electrons between the atoms, as in an electride, count as an atom's unless the density has a maximum there.", "The remaining notes are on the crystal's structure and ground state.", "r²SCAN can give a metal moments that are too large, or that the real one lacks, and can choose the wrong order."], "caution": "The crystal's structure or ground state is in some doubt; see the notes after the results.", "structure": {"cell": {"a": 8.39}, "sites": [["Ba", "8c", 0.25, 0.25, 0.25], ["Y", "4a", 0, 0, 0], ["Ti", "4b", 0.5, 0.5, 0.5], ["O", "24e", 0.2659, 0, 0]], "relaxed_in": "r²SCAN", "starting_structure": "a calculated one from the Alexandria database"}, "values": {"mean_charges_e": {"Ba": 1.58, "Y": 2.18, "Ti": 2.36, "O": -1.28}, "mean_basin_volumes_Å3": {"Ba": 22.8, "Y": 11.7, "Ti": 6.7, "O": 13.9}}, "ground_state": {"method": "r²SCAN", "program": "our DFT code", "energy_above_hull_meV_per_atom": 74, "magnetic_order": "ferromagnetic"}, "notes_on_the_results": {"notes": ["The remaining notes are on the crystal's structure and ground state.", "The crystal's carriers and moments are those of holes in its anions' p bands. A functional without exact exchange spreads such holes too far, and so can a hybrid on the same symmetric structure. A real crystal would probably trap them, on single anions or in bonds between two, and not be a magnetic metal."]}, "run_times": {"this_property": ["Our DFT code, r²SCAN single point with Bader charges (10 atoms, 9×9×9 k-mesh, spin-polarised): 32 s on 4 vCPUs (AMD EPYC)."]}}